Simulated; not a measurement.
{"formula": "CsCdCl3", "space_group": "Pm-3m", "property": "band gap", "method": {"name": "HSE06, without phonons or spin–orbit coupling, but for the values that name the coupling", "program": "dft", "known_error": "In our tests on 31 oxides and halides of Zn, Cd, Ga, In, Ge, Sn or Sb, HSE06's gap was nearly always narrower than the measured one, by 0.55 eV on average."}, "values": {"band_gap_eV": 3.18, "gap_type": "indirect", "valence_top_at": "R", "conduction_bottom_at": "Γ", "least_direct_gap_eV": 3.83, "least_direct_gap_at": "Γ", "band_gap_with_spin_orbit_eV": 3.17}, "measured": ["Measured on CsCdCl3 (P63/mmc): optical gap 4.75 eV (optical absorption)."], "structure": {"cell": {"a": 5.218}, "sites": [["Cs", "1a", 0, 0, 0], ["Cd", "1b", 0.5, 0.5, 0.5], ["Cl", "3c", 0, 0.5, 0.5]], "relaxed_in": "r²SCAN+rVV10", "starting_structure": "a calculated one from the Materials Project"}, "ground_state": {"method": "r²SCAN+rVV10", "program": "dft", "energy_above_hull_meV_per_atom": 0, "band_gap_eV": 2.5, "magnetic_order": "none"}, "notes_on_the_results": {"notes": ["The gap with spin–orbit coupling is HSE06's, less the 0.01 eV that the coupling takes from the gap in r²SCAN on this structure."]}, "run_times": {"this_property": ["HSE06 single point with band energies (5 atoms, 54 k-points, bands at 1 k-point): 8 s on 16 vCPUs (AMD EPYC).", "r²SCAN single point, 2 runs (5 atoms): 4 s (54 k-points) and 5 s (256 k-points) on 4 vCPUs (AMD EPYC).", "r²SCAN single point with band energies, 2 runs (5 atoms, 54 k-points): 5 s (bands at 36 k-points) and 5 s (bands at 10 k-points) on 4 vCPUs (AMD EPYC).", "r²SCAN+SOC single point with band energies (5 atoms, 54 k-points, with a search for the band edges over many further k-points): 6 s on 16 vCPUs (AMD EPYC).", "Together these used 5.0 vCPU-minutes.", "Of these, the runs added for a study of the band edges with spin–orbit coupling (methods run: r²SCAN, r²SCAN+SOC) used 2.9 vCPU-minutes.", "A calculation may also rest on runs that weren't added for it."]}}